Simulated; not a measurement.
{"formula": "PuGa4", "space_group": "Imma", "property": "plasma frequency and Fermi velocity", "method": {"name": "r²SCAN", "program": "The DFT code and BoltzTraP2 26.3.1", "known_error": "In our tests on 28 metals, its plasma frequencies missed the measured ones by 13% in the median and were mostly too high, most of all in the magnets Fe and FeSn, at 1.7 and 2.6 times the measured."}, "notes": ["BoltzTraP2 interpolated the bands from 10004 irreducible k-points. The sums over the Fermi surface are at 300 K, without spin–orbit coupling, averaged over magnetic domains. The plasma frequency is Drude's, unscreened. All electrons are taken to have one mean free path λ, which isn't calculated. Correlations that make electrons heavier are left out.", "In reality an actinide's 5f bands are much changed by spin–orbit coupling and by correlation, which are left out, so these figures are only a rough guide wherever those bands reach the Fermi level.", "These are the figures of the magnetic order that is given, and can change much with that order.", "The remaining notes are on the crystal's structure and ground state.", "A partly filled 5f shell has several states in r²SCAN, and a calculation can end in one that is up to 0.1 eV per atom above the lowest, with another gap and another ranking of the magnetic orders. In our tests, r²SCAN's volumes for metals with moments on plutonium ran from 6% too small to 10% too large.", "The ground state's moments on plutonium are the spins alone, without the orbital moments that spin–orbit coupling brings. The real moments on plutonium, and their order, may be quite different, and in many such metals they vanish.", "DFT can miss strong correlation in the 5f bands of plutonium, so the real states at the Fermi level may be quite different.", "r²SCAN can give a metal moments that are too large, or that the real one lacks, and can choose the wrong order."], "caution": "The crystal's structure or ground state is in some doubt; see the notes after the results.", "structure": {"cell": {"a": 4.369, "b": 6.338, "c": 13.625}, "sites": [["Pu", "4e", 0, 0.25, 0.3848], ["Ga", "4a", 0, 0, 0], ["Ga", "4e", 0, 0.25, 0.6071], ["Ga", "8h", 0, 0.0382, 0.8017]], "relaxed_in": "r²SCAN", "starting_structure": "a measured one from the Crystallography Open Database"}, "values": {"plasma_frequency_eV": 2.27, "rms_fermi_velocity_1e5_m_per_s": 2.85, "resistivity_times_mean_free_path_1e-16_ohm_m2": 30.7, "lowest_plasma_frequency_eV": 1.91, "highest_plasma_frequency_eV": 2.62, "resistivity_times_mean_free_path_along_best_axis_1e-16_ohm_m2": 23.7, "resistivity_times_mean_free_path_along_worst_axis_1e-16_ohm_m2": 41.5}, "ground_state": {"method": "r²SCAN", "program": "dft", "energy_above_hull_meV_per_atom": 19, "magnetic_order": "antiferromagnetic"}, "notes_on_the_results": {"notes": ["The plasma frequency is 2.62 eV along a, 2.22 along c and 1.91 along b, with a root mean square of 2.27. On their own k-mesh, these sums have 0.46 states per eV and atom at the Fermi level.", "The resistivity times λ is 23.7 × 10⁻¹⁶ Ω m² along a, 31.9 along c and 41.5 along b, with a harmonic mean of 30.7.", "The remaining notes are on the crystal's structure and ground state.", "In its magnetic order, a distortion strains the crystal by up to 0.2%, which is averaged out in the structure that is given.", "Spin–orbit coupling takes the ground state's density of states at the Fermi level from 0.47 to 0.60 per eV per atom."]}, "run_times": {"this_property": ["r²SCAN single point with band energies, 32 runs (20 atoms, 288 k-points, spin-polarised): from 2.0 min (bands at 64 k-points) to 8.5 min (bands at 625 k-points) on 16 vCPUs (AMD EPYC), summing to 2.6 h.", "BoltzTraP2, band interpolation and Boltzmann transport, 4 runs (20 atoms, 22 bands): from 6 s (64 irreducible k-points) to 12 s (1,171 irreducible k-points) on 4 vCPUs (AMD EPYC), summing to 30 s.", "BoltzTraP2, band interpolation and Boltzmann transport, 2 runs (20 atoms, 22 bands): 41 s (3,596 irreducible k-points) and 4.2 min (10,004 irreducible k-points) on 32 vCPUs (AMD EPYC).", "Together these used 45 vCPU-hours."]}}